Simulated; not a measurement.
{"subject": "Diffusion of Ta along the coincidence interface of Ru(0001) with two sheets of graphene", "series": ["Solutes and the host's own atoms diffusing along the coincidence interface of Ru(0001) with two sheets of graphene, in which the moving element changes", "Diffusion of Ta along interfaces of Ru (hcp), in which the liner or cap changes"], "method": "Plane-wave PAW r²SCAN+rVV10 in our DFT code, at a cutoff of 450 eV, with no spin–orbit coupling, zero-point energy, tunnelling or entropy. The periodic cell has 155 sites and one defect, 9.7 Å from its images. Its size is fixed, as are the atoms at its second interface, 15.4 Å away through the Ru and 6.3 Å on the other side. The sheets were kept from sliding as a whole. The perfect crystal's cell has 96 sites, and meshes that are about as dense. A learned potential proposed the defect's forms and the hops between them, some of several atoms at once, from 4.5 Å into the Ru, where heights are negative, to 1.0 Å beyond the interface. The guest wasn't tried on the sites of the C or inside that, where it may lie lower. An optimiser of ours then relaxed on r²SCAN+rVV10's forces the forms that might be lowest, and the forms and saddles of the lowest routes, aiming at 0.03 eV/Å, on 6 k-points and with a Gaussian smearing of 0.25 eV. Those runs had no spin. Hops in which atoms pass from site to site in a ring round the cell were left out. Each relaxed hop was traced from end to end, in steps that move no atom by more than about 1 Å, so a short one may have no points but its ends and its top. No frequencies were calculated. Each energy is a single point on 31 k-points, with a search for lower electronic states, extrapolated from a smearing of 0.15 eV. There the program solves a few k-points and interpolates to the rest, and the search's trials take a coarser mesh. The other methods are such single points on r²SCAN+rVV10's deciding structures, on 31 k-points, scaled to their own volume of Ru: rev-vdW-DF2 (390 eV, lengths × 1.0054) and RPBE+D4 (390 eV, lengths × 1.0022). Lengths, charges and moments are r²SCAN+rVV10's. A route is a chain of hops that carries Ta on without end, at least partly along the named direction, and its migration barrier is its highest point over that defect's lowest form. A guest and its vacancy or extra atom travel together, within about half the cell's width, so routes on which they part are left out. Each activation energy counts from the lowest state in its own cell, so where the interface binds the mover it can have a higher one than the crystal and still carry more. An activation energy adds the cost of forming that defect from the lowest state of Ta in the same cell, with the host's atoms taken from or given to the perfect crystal.", "known_errors": "In random cases without a gap, a second search, twice as hard and on another potential, changed the easiest direction's value by 0.03 eV on average (2% of the mean value), and by over 0.1 eV in 4 of 32, and the other direction's by 0.02 eV on average (1% of the mean value), and by over 0.1 eV in 3 of 32. In tests, mostly of metals' grain boundaries, a new search in a cell of about twice the area changed the easiest direction's value by 0.15 eV on average (8% of the mean value), and by over 0.1 eV in 7 of 12, and the other direction's by 0.13 eV on average (6% of the mean value), and by over 0.1 eV in 3 of 11. One ordered boundary or interface at 0 K isn't a real one, which is more disordered and has many routes.", "lab_check": "This sort missed its lab check, of activation energies along wires' interfaces. Differences between liners or caps were off by 0.39 eV, or 128% of their measured size. Real liners and caps are often amorphous, and ours are crystals.", "clean_interface": {"method": "r²SCAN+rVV10", "surface_cells_of_wire_and_partner": [13, 16], "angle_between_their_shortest_lattice_vectors_deg": 13.9, "wire_strain_percent": 0, "partner_principal_strains_percent": [-1.0, -1.0], "wire_thickness_A": 15.4, "partner_thickness_A": 6.3, "wire_atoms_in_a_full_layer": 13, "wire_atoms_added_at_the_interface": 0, "wires_outer_layers": [{"atoms": 13, "spacing_from_the_partners_first_layer_A": 2.46}], "pairs_across_the_interface": {"Ru-C": {"shortest_A": 2.22, "within_2.66_A": {"pairs_per_nm2": 19.5, "mean_A": 2.38}}}, "work_of_separation_J_m2": 0.72, "work_of_parting_one_layer_within_the_wire_J_m2": 6.76, "found_by": "learned potentials' searches over translations and the number of the wire's atoms, with the lowest forms relaxed in r²SCAN+rVV10. The orientation and termination were chosen, and the interface was kept sharp."}, "doubts": ["Some of these results are doubtful; see the notes after them."], "in_the_perfect_crystal": [{"defect": "Ta on a site", "searched": {"PET-MAD": {"starts": 5, "forms": 1}, "r²SCAN+rVV10": {"forms": 1}}, "forms": [{"form": "A", "Ta": {"neighbours_A": {"Ru": [2.67, 2.67, 2.67, 2.67, 2.67, 2.67, 2.73, 2.73, 2.73, 2.73, 2.73, 2.73]}, "next_atom_beyond_those_A": 3.77, "Voronoi_volume_A3": 13.9, "from_the_nearest_Ru_site_A": 0.0, "Bader_charge_e": 1.4}, "over_the_lowest_form_eV": {"r²SCAN+rVV10": 0.0}}], "lowest_form_over_the_lowest_state_of_Ta_here_eV": {"r²SCAN+rVV10": 0.0, "rev-vdW-DF2": 0.0, "RPBE+D4": 0.0}}, {"defect": "Ta in place of Ru, with one Ru vacancy", "searched": {"PET-MAD": {"starts": 40, "forms": 14, "paths": 44}, "r²SCAN+rVV10": {"forms": 7, "paths": 3, "further_tops_looked_at": 2}}, "forms": [{"form": "A", "Ta": {"neighbours_A": {"Ru": [2.62, 2.62, 2.65, 2.65, 2.72, 2.73, 2.73, 2.74, 2.74, 2.79, 2.79]}, "next_atom_beyond_those_A": 3.66, "Voronoi_volume_A3": 15.3, "from_the_nearest_Ru_site_A": 0.13, "Bader_charge_e": 1.39}, "emptiest_Ru_site_before_it_was_emptied": {"neighbours_A": {"Ru": [2.63, 2.63, 2.63, 2.63, 2.63, 2.63, 2.7, 2.7, 2.7, 2.7, 2.7, 2.7]}, "next_atom_beyond_those_A": 3.77, "Voronoi_volume_A3": 13.4}, "nearest_atom_to_that_site_now_A": 2.5, "Ta_to_that_A": 2.5, "over_the_lowest_form_eV": {"r²SCAN+rVV10": 0.0}}, {"form": "B", "Ta": {"neighbours_A": {"Ru": [2.66, 2.66, 2.68, 2.68, 2.69, 2.7, 2.7, 2.72, 2.72, 2.73, 2.74, 2.74]}, "next_atom_beyond_those_A": 3.74, "Voronoi_volume_A3": 13.9, "from_the_nearest_Ru_site_A": 0.03, "Bader_charge_e": 1.41}, "emptiest_Ru_site_before_it_was_emptied": {"neighbours_A": {"Ru": [2.63, 2.63, 2.63, 2.63, 2.63, 2.63, 2.7, 2.7, 2.7, 2.7, 2.7, 2.7]}, "next_atom_beyond_those_A": 3.77, "Voronoi_volume_A3": 13.4}, "nearest_atom_to_that_site_now_A": 2.55, "Ta_to_that_A": 5.01, "over_the_lowest_form_eV": {"r²SCAN+rVV10": 0.04}}, {"form": "C", "Ta": {"neighbours_A": {"Ru": [2.63, 2.63, 2.66, 2.68, 2.68, 2.71, 2.71, 2.71, 2.77, 2.79, 2.85]}, "next_atom_beyond_those_A": 3.65, "Voronoi_volume_A3": 15.2, "from_the_nearest_Ru_site_A": 0.12, "Bader_charge_e": 1.38}, "emptiest_Ru_site_before_it_was_emptied": {"neighbours_A": {"Ru": [2.63, 2.63, 2.63, 2.63, 2.63, 2.63, 2.7, 2.7, 2.7, 2.7, 2.7, 2.7]}, "next_atom_beyond_those_A": 3.77, "Voronoi_volume_A3": 13.4}, "nearest_atom_to_that_site_now_A": 2.58, "Ta_to_that_A": 2.58, "over_the_lowest_form_eV": {"r²SCAN+rVV10": 0.08}}, {"form": "D", "Ta": {"neighbours_A": {"Ru": [2.67, 2.67, 2.67, 2.67, 2.67, 2.67, 2.72, 2.72, 2.73, 2.73, 2.74, 2.74]}, "next_atom_beyond_those_A": 3.76, "Voronoi_volume_A3": 13.9, "from_the_nearest_Ru_site_A": 0.0, "Bader_charge_e": 1.4}, "emptiest_Ru_site_before_it_was_emptied": {"neighbours_A": {"Ru": [2.63, 2.63, 2.63, 2.63, 2.63, 2.63, 2.7, 2.7, 2.7, 2.7, 2.7, 2.7]}, "next_atom_beyond_those_A": 3.77, "Voronoi_volume_A3": 13.4}, "nearest_atom_to_that_site_now_A": 2.6, "Ta_to_that_A": 4.67, "over_the_lowest_form_eV": {"r²SCAN+rVV10": 0.14}}], "lowest_form_over_the_lowest_state_of_Ta_here_eV": {"r²SCAN+rVV10": 2.9, "rev-vdW-DF2": 2.78, "RPBE+D4": 3.14}, "main_hops": [{"hop": 1, "between_forms": ["C", "C"], "atoms_that_move_A": [["Ta", 2.46]], "Ta_at_the_top": {"neighbours_A": {"Ru": [2.43, 2.47, 2.47, 2.52, 2.88, 2.88, 2.88, 2.88]}, "next_atom_beyond_those_A": 3.48, "Voronoi_volume_A3": 17.1, "Bader_charge_e": 1.38}, "top_over_its_two_ends_eV": {"r²SCAN+rVV10": [1.58, 1.58]}, "top_over_the_lowest_form_eV": {"r²SCAN+rVV10": 1.65}}, {"hop": 2, "between_forms": ["one that isn't listed", "C"], "atoms_that_move_A": [["Ru", 2.65]], "Ru_at_the_top": {"neighbours_A": {"Ru": [2.4, 2.44, 2.44, 2.53, 2.79, 2.79, 2.85, 2.85]}, "next_atom_beyond_those_A": 3.41, "Voronoi_volume_A3": 16.6, "Bader_charge_e": 0.07}, "top_over_the_lowest_form_eV": {"r²SCAN+rVV10": 2.39}}, {"hop": 3, "between_forms": ["D", "C"], "atoms_that_move_A": [["Ru", 2.63]], "Ru_at_the_top": {"neighbours_A": {"Ru": [2.39, 2.43, 2.43, 2.54, 2.81, 2.81, 2.81, 2.81]}, "next_atom_beyond_those_A": 3.46, "Voronoi_volume_A3": 16.6, "Bader_charge_e": 0.07}, "top_over_its_two_ends_eV": {"r²SCAN+rVV10": [2.31, 2.37]}, "top_over_the_lowest_form_eV": {"r²SCAN+rVV10": 2.45}}], "lowest_route_in_any_direction": {"hops_in_a_repeat": 6, "repeat_A": 2.7, "highest_hop": 3, "migration_barrier_eV": {"r²SCAN+rVV10": 2.45, "rev-vdW-DF2": 2.32, "RPBE+D4": 2.39}}}, {"defect": "Ta as an interstitial, or on a site beside an interstitial Ru atom", "not_calculated": "The learned potential put this defect's forms, and any routes that it found, over 1 eV above another's."}], "at_the_interface": [{"defect": "Ta on a site", "searched": {"PET-MAD": {"starts": 26, "forms": 10}, "r²SCAN+rVV10": {"forms": 8}}, "forms": [{"form": "A", "Ta": {"height_A": -0.69, "neighbours_A": {"C": [2.45, 2.49, 2.56, 2.58, 2.72, 2.73], "Ru": [2.7, 2.73, 2.75, 2.78, 2.82, 2.82, 2.95, 2.98, 3.0]}, "next_atom_beyond_those_A": 3.21, "Voronoi_volume_A3": 14.3, "from_the_nearest_Ru_site_A": 0.57, "Bader_charge_e": 1.4}, "over_the_lowest_form_eV": {"r²SCAN+rVV10": 0.0}}, {"form": "B", "Ta": {"height_A": -3.21, "neighbours_A": {"Ru": [2.59, 2.6, 2.64, 2.71, 2.71, 2.72, 2.72, 2.72, 2.72, 2.72, 2.73, 2.73]}, "next_atom_beyond_those_A": 3.67, "Voronoi_volume_A3": 13.8, "from_the_nearest_Ru_site_A": 0.07, "Bader_charge_e": 1.46}, "over_the_lowest_form_eV": {"r²SCAN+rVV10": 0.06}}, {"form": "C", "Ta": {"height_A": -3.22, "neighbours_A": {"Ru": [2.59, 2.59, 2.59, 2.71, 2.71, 2.71, 2.72, 2.72, 2.72, 2.72, 2.73, 2.73]}, "next_atom_beyond_those_A": 3.73, "Voronoi_volume_A3": 13.7, "from_the_nearest_Ru_site_A": 0.08, "Bader_charge_e": 1.46}, "over_the_lowest_form_eV": {"r²SCAN+rVV10": 0.06}}, {"form": "D", "Ta": {"height_A": -1.1, "neighbours_A": {"C": [2.47, 2.68, 2.77, 2.99, 3.05], "Ru": [2.66, 2.67, 2.68, 2.72, 2.73, 2.73, 2.73, 2.74, 2.74]}, "next_atom_beyond_those_A": 3.29, "Voronoi_volume_A3": 14.1, "from_the_nearest_Ru_site_A": 0.13, "Bader_charge_e": 1.39}, "over_the_lowest_form_eV": {"r²SCAN+rVV10": 0.12}}, {"form": "E", "Ta": {"height_A": -3.22, "neighbours_A": {"Ru": [2.58, 2.6, 2.63, 2.71, 2.71, 2.71, 2.71, 2.72, 2.72, 2.73, 2.73, 2.74]}, "next_atom_beyond_those_A": 3.67, "Voronoi_volume_A3": 13.8, "from_the_nearest_Ru_site_A": 0.06, "Bader_charge_e": 1.46}, "over_the_lowest_form_eV": {"r²SCAN+rVV10": 0.14}}, {"form": "F", "Ta": {"height_A": -1.11, "neighbours_A": {"C": [2.47, 2.51, 2.82, 2.94, 3.1], "Ru": [2.66, 2.67, 2.67, 2.69, 2.72, 2.72, 2.72, 2.73, 2.77]}, "next_atom_beyond_those_A": 3.13, "Voronoi_volume_A3": 13.9, "from_the_nearest_Ru_site_A": 0.08, "Bader_charge_e": 1.39}, "over_the_lowest_form_eV": {"r²SCAN+rVV10": 0.15}}], "lowest_form_over_the_lowest_state_of_Ta_here_eV": {"r²SCAN+rVV10": 0.0, "rev-vdW-DF2": 0.0, "RPBE+D4": 0.0}}, {"defect": "Ta in place of Ru, with one Ru vacancy", "searched": {"PET-MAD": {"starts": 240, "forms": 208, "paths": 287}, "r²SCAN+rVV10": {"forms": 50, "paths": 17, "further_tops_looked_at": 35}}, "forms": [{"form": "A", "Ta": {"height_A": -0.73, "neighbours_A": {"C": [2.45, 2.5, 2.56, 2.58, 2.66, 2.71], "Ru": [2.68, 2.71, 2.71, 2.84, 2.84, 2.87, 2.87, 2.93, 3.03]}, "next_atom_beyond_those_A": 3.18, "Voronoi_volume_A3": 14.1, "from_the_nearest_Ru_site_A": 0.57, "Bader_charge_e": 1.42}, "emptiest_Ru_site_before_it_was_emptied": {"height_A": -1.24, "neighbours_A": {"C": [2.28, 2.53, 2.84, 2.93], "Ru": [2.56, 2.58, 2.58, 2.68, 2.69, 2.7, 2.7, 2.7, 2.74]}, "next_atom_beyond_those_A": 3.08, "Voronoi_volume_A3": 13.1}, "nearest_atom_to_that_site_now_A": 2.43, "Ta_to_that_A": 4.9, "over_the_lowest_form_eV": {"r²SCAN+rVV10": 0.0}}, {"form": "B", "Ta": {"height_A": -0.96, "neighbours_A": {"C": [2.54, 2.67, 2.69, 2.88, 2.98, 3.06, 3.19], "Ru": [2.69, 2.72, 2.73, 2.75, 2.75, 2.76, 2.79, 2.79, 2.8]}, "next_atom_beyond_those_A": 3.34, "Voronoi_volume_A3": 14.4, "from_the_nearest_Ru_site_A": 0.31, "Bader_charge_e": 1.39}, "emptiest_Ru_site_before_it_was_emptied": {"height_A": -1.18, "neighbours_A": {"C": [2.34, 2.4, 2.82, 2.95], "Ru": [2.6, 2.61, 2.62, 2.68, 2.69, 2.69, 2.7, 2.7, 2.74]}, "next_atom_beyond_those_A": 3.08, "Voronoi_volume_A3": 13.1}, "nearest_atom_to_that_site_now_A": 2.47, "Ta_to_that_A": 4.77, "over_the_lowest_form_eV": {"r²SCAN+rVV10": 0.04}}, {"form": "C", "Ta": {"height_A": -3.22, "neighbours_A": {"Ru": [2.59, 2.59, 2.64, 2.71, 2.71, 2.71, 2.71, 2.72, 2.73, 2.73, 2.74, 2.76]}, "next_atom_beyond_those_A": 3.68, "Voronoi_volume_A3": 13.8, "from_the_nearest_Ru_site_A": 0.06, "Bader_charge_e": 1.45}, "emptiest_Ru_site_before_it_was_emptied": {"height_A": -1.18, "neighbours_A": {"C": [2.34, 2.4, 2.82, 2.95], "Ru": [2.6, 2.61, 2.62, 2.68, 2.69, 2.69, 2.7, 2.7, 2.74]}, "next_atom_beyond_those_A": 3.08, "Voronoi_volume_A3": 13.1}, "nearest_atom_to_that_site_now_A": 2.51, "Ta_to_that_A": 4.6, "over_the_lowest_form_eV": {"r²SCAN+rVV10": 0.11}}, {"form": "D", "Ta": {"height_A": -1.13, "neighbours_A": {"C": [2.48, 2.68, 2.79, 3.05, 3.08], "Ru": [2.61, 2.65, 2.67, 2.68, 2.69, 2.78, 2.79, 2.81]}, "next_atom_beyond_those_A": 3.32, "Voronoi_volume_A3": 15.3, "from_the_nearest_Ru_site_A": 0.12, "Bader_charge_e": 1.35}, "emptiest_Ru_site_before_it_was_emptied": {"height_A": -1.18, "neighbours_A": {"C": [2.34, 2.4, 2.82, 2.95], "Ru": [2.6, 2.61, 2.62, 2.68, 2.69, 2.69, 2.7, 2.7, 2.74]}, "next_atom_beyond_those_A": 3.08, "Voronoi_volume_A3": 13.1}, "nearest_atom_to_that_site_now_A": 2.5, "Ta_to_that_A": 2.62, "over_the_lowest_form_eV": {"r²SCAN+rVV10": 0.12}}, {"form": "E", "Ta": {"height_A": -1.13, "neighbours_A": {"C": [2.48, 2.57, 2.79, 3.02, 3.1], "Ru": [2.62, 2.65, 2.65, 2.68, 2.71, 2.76, 2.77, 2.79]}, "next_atom_beyond_those_A": 3.19, "Voronoi_volume_A3": 15.1, "from_the_nearest_Ru_site_A": 0.13, "Bader_charge_e": 1.36}, "emptiest_Ru_site_before_it_was_emptied": {"height_A": -1.22, "neighbours_A": {"C": [2.42, 2.67, 2.86, 3.04, 3.11], "Ru": [2.57, 2.57, 2.59, 2.69, 2.69, 2.7, 2.7, 2.7, 2.7]}, "next_atom_beyond_those_A": 3.38, "Voronoi_volume_A3": 13.5}, "nearest_atom_to_that_site_now_A": 2.53, "Ta_to_that_A": 2.58, "over_the_lowest_form_eV": {"r²SCAN+rVV10": 0.21}}, {"form": "F", "Ta": {"height_A": -1.14, "neighbours_A": {"C": [2.48, 2.48, 2.87, 2.9, 3.07, 3.1], "Ru": [2.62, 2.64, 2.67, 2.69, 2.7, 2.71, 2.71, 2.73, 2.84]}, "next_atom_beyond_those_A": 3.26, "Voronoi_volume_A3": 13.7, "from_the_nearest_Ru_site_A": 0.07, "Bader_charge_e": 1.41}, "emptiest_Ru_site_before_it_was_emptied": {"height_A": -1.24, "neighbours_A": {"C": [2.28, 2.53, 2.84, 2.93], "Ru": [2.56, 2.58, 2.58, 2.68, 2.69, 2.7, 2.7, 2.7, 2.74]}, "next_atom_beyond_those_A": 3.08, "Voronoi_volume_A3": 13.1}, "nearest_atom_to_that_site_now_A": 2.43, "Ta_to_that_A": 4.73, "over_the_lowest_form_eV": {"r²SCAN+rVV10": 0.21}}, {"form": "G", "Ta": {"height_A": -1.16, "neighbours_A": {"C": [2.49, 2.52, 2.93, 2.96, 3.08], "Ru": [2.63, 2.63, 2.66, 2.66, 2.69, 2.75, 2.77, 2.77]}, "next_atom_beyond_those_A": 3.14, "Voronoi_volume_A3": 14.9, "from_the_nearest_Ru_site_A": 0.05, "Bader_charge_e": 1.36}, "emptiest_Ru_site_before_it_was_emptied": {"height_A": -1.24, "neighbours_A": {"C": [2.28, 2.53, 2.84, 2.93], "Ru": [2.56, 2.58, 2.58, 2.68, 2.69, 2.7, 2.7, 2.7, 2.74]}, "next_atom_beyond_those_A": 3.08, "Voronoi_volume_A3": 13.1}, "nearest_atom_to_that_site_now_A": 2.48, "Ta_to_that_A": 2.71, "over_the_lowest_form_eV": {"r²SCAN+rVV10": 0.29}}], "lowest_form_over_the_lowest_state_of_Ta_here_eV": {"r²SCAN+rVV10": 1.15, "rev-vdW-DF2": 1.11, "RPBE+D4": 1.54}, "main_hops": [{"hop": 1, "between_forms": ["D", "E"], "atoms_that_move_A": [["Ta", 2.51]], "Ta_at_the_top": {"height_A": -1.1, "neighbours_A": {"Ru": [2.4, 2.45, 2.49], "C": [2.49, 2.5]}, "next_atom_beyond_those_A": 2.81, "Voronoi_volume_A3": 17.1, "Bader_charge_e": 1.37}, "top_over_its_two_ends_eV": {"r²SCAN+rVV10": [1.52, 1.44]}, "top_over_the_lowest_form_eV": {"r²SCAN+rVV10": 1.64}}, {"hop": 2, "between_forms": ["one that isn't listed", "one that isn't listed"], "atoms_that_move_A": [["Ru", 2.76]], "Ru_at_the_top": {"height_A": -1.0, "neighbours_A": {"C": [2.28, 2.39, 2.69, 2.84], "Ta": [2.39], "Ru": [2.48, 2.52]}, "next_atom_beyond_those_A": 2.96, "Voronoi_volume_A3": 16.6, "Bader_charge_e": -0.04}, "top_over_the_lowest_form_eV": {"r²SCAN+rVV10": 2.17}}, {"hop": 3, "between_forms": ["one that isn't listed", "D"], "atoms_that_move_A": [["Ru", 2.62]], "Ru_at_the_top": {"height_A": -1.12, "neighbours_A": {"C": [2.35, 2.46], "Ru": [2.38, 2.46, 2.52]}, "next_atom_beyond_those_A": 2.83, "Voronoi_volume_A3": 16.4, "Bader_charge_e": 0.16, "moment_muB": 0.86}, "top_over_the_lowest_form_eV": {"r²SCAN+rVV10": 2.21}}, {"hop": 4, "between_forms": ["F", "G"], "atoms_that_move_A": [["Ru", 2.6]], "Ru_at_the_top": {"height_A": -1.1, "neighbours_A": {"C": [2.27, 2.31], "Ru": [2.37, 2.46, 2.52]}, "next_atom_beyond_those_A": 2.82, "Voronoi_volume_A3": 16.0, "Bader_charge_e": 0.2, "moment_muB": 0.62}, "top_over_its_two_ends_eV": {"r²SCAN+rVV10": [2.03, 1.95]}, "top_over_the_lowest_form_eV": {"r²SCAN+rVV10": 2.24}}], "lowest_route_along_[2-1-10]": {"hops_in_a_repeat": 18, "repeat_A": {"[2-1-10]": 9.44, "[01-10]": 2.33}, "highest_hop": 4, "migration_barrier_eV": {"r²SCAN+rVV10": 2.24, "rev-vdW-DF2": 2.16, "RPBE+D4": 1.92}}, "lowest_route_along_[01-10]": {"hops_in_a_repeat": 18, "repeat_A": {"[2-1-10]": 9.44, "[01-10]": 2.33}, "highest_hop": 4, "migration_barrier_eV": {"r²SCAN+rVV10": 2.24, "rev-vdW-DF2": 2.16, "RPBE+D4": 1.92}}}, {"defect": "Ta as an interstitial, or on a site beside an interstitial Ru atom", "not_calculated": "The learned potential put this defect's forms, and any routes that it found, over 1 eV above another's."}], "result": {"in the perfect crystal": {"carried_in_r²SCAN+rVV10_by": "Ta in place of Ru, with one Ru vacancy", "activation_energy_eV": {"r²SCAN+rVV10": 5.34, "rev-vdW-DF2": 5.1, "RPBE+D4": 5.53}}, "along [2-1-10]": {"carried_in_r²SCAN+rVV10_by": "Ta in place of Ru, with one Ru vacancy", "activation_energy_eV": {"r²SCAN+rVV10": 3.39, "rev-vdW-DF2": 3.27, "RPBE+D4": 3.46}}, "along [01-10]": {"carried_in_r²SCAN+rVV10_by": "Ta in place of Ru, with one Ru vacancy", "activation_energy_eV": {"r²SCAN+rVV10": 3.39, "rev-vdW-DF2": 3.27, "RPBE+D4": 3.46}}, "segregation_energy_eV_negative_if_bound": {"RPBE+D4": -0.48}, "easiest_top_over_the_lowest_state_in_the_perfect_crystal_eV": {"r²SCAN+rVV10": 2.89, "rev-vdW-DF2": 2.73, "RPBE+D4": 2.97}, "easiest_direction_less_the_perfect_crystal_eV": {"r²SCAN+rVV10": -1.95, "rev-vdW-DF2": -1.83, "RPBE+D4": -2.07}, "with_the_segregation_energy_counted": {"about": "That difference plus the segregation energy is the change in the activation energy of the flux of Ta, while it's dilute and in equilibrium with the perfect crystal. A strongly bound one soon fills its sites, and then gains less.", "easiest_direction_less_the_perfect_crystal_eV": {"r²SCAN+rVV10": -2.45, "rev-vdW-DF2": -2.37, "RPBE+D4": -2.55}, "agreement": "The methods agree on the sign. In r²SCAN+rVV10, rev-vdW-DF2 and RPBE+D4 that flux has a lower activation energy along the interface. They span 0.18 eV, or 7% of the largest."}, "second_code": "On the same structures and the relaxations' k-points, r²SCAN+rVV10 gives the easiest route a migration barrier of 2.22 eV in our DFT code and 2.22 eV in VASP, 0% apart.", "log10_rates": {"about": "The common logarithm of (kT/h) exp(−E/kT), per second, with that activation energy as E. The prefactor is assumed, and entropies and correlation are left out, so it may be off by a few powers of ten.", "at_100_C": {"easiest direction": {"r²SCAN+rVV10": -32.9, "rev-vdW-DF2": -31.3, "RPBE+D4": -33.8, "spread": 2.5}, "perfect crystal": {"r²SCAN+rVV10": -59.2, "rev-vdW-DF2": -56.0, "RPBE+D4": -61.8, "spread": 5.8}}, "at_400_C": {"easiest direction": {"r²SCAN+rVV10": -12.2, "rev-vdW-DF2": -11.3, "RPBE+D4": -12.8, "spread": 1.5}, "perfect crystal": {"r²SCAN+rVV10": -26.8, "rev-vdW-DF2": -25.0, "RPBE+D4": -28.3, "spread": 3.3}}}}, "structures": {"of": "Ta in place of Ru, with one Ru vacancy, at the interface, relaxed in r²SCAN+rVV10", "cell_A": [[9.4387, 2.3355, 0.0], [-6.7419, 7.0064, 0.0], [-5.3935, 1.557, 21.6788]], "interface_at_z_A": 10.84, "symbols": "C C C C C C C C C C C C C C C C C C C C C C C C C C C C C C C C Ru Ru Ru Ru Ru Ru Ru Ru Ru Ru Ru Ru Ru C C C C C C C C C C C C C C C C C C C C C C C C C C C C C C C C Ru Ru Ru Ru Ru Ru Ru Ru Ru Ru Ru Ru Ru Ru Ru Ru Ru Ru Ru Ru Ru Ru Ru Ru Ru Ru Ru Ru Ru Ru Ru Ru Ru Ru Ru Ru Ru Ru Ru Ru Ru Ru Ru Ru Ru Ru Ru Ru Ru Ru Ru Ru Ru Ru Ru Ru Ru Ru Ru Ru Ru Ru Ru Ru Ru Ru Ru Ru Ru Ru Ru Ru Ru Ru Ru Ru Ta", "lowest_form_A": [[-4.4, 7.6, 15.32], [-3.39, 8.57, 15.37], [-2.72, 5.85, 15.49], [-1.71, 6.82, 15.56], [-2.05, 8.18, 15.49], [-1.03, 9.15, 15.47], [-1.03, 4.09, 15.49], [-0.02, 5.06, 15.56], [-0.36, 6.43, 15.62], [0.66, 7.4, 15.56], [0.32, 8.76, 15.49], [-8.11, 7.4, 15.37], [0.65, 2.34, 15.32], [1.66, 3.31, 15.37], [1.33, 4.67, 15.49], [2.34, 5.65, 15.47], [2.0, 7.01, 15.49], [-6.42, 5.65, 15.37], [-6.76, 7.01, 15.32], [-5.75, 7.98, 15.28], [3.01, 2.92, 15.36], [4.02, 3.9, 15.39], [3.69, 5.26, 15.4], [-4.74, 3.9, 15.39], [-5.08, 5.26, 15.36], [-4.07, 6.24, 15.37], [5.37, 3.51, 15.4], [-3.05, 2.14, 15.39], [-3.39, 3.51, 15.4], [-2.38, 4.48, 15.47], [-1.71, 1.75, 15.36], [-0.7, 2.73, 15.37], [3.69, 4.09, 18.67], [-7.1, 4.09, 18.67], [-8.45, 6.44, 18.67], [-3.05, 1.76, 18.67], [-4.41, 4.09, 18.67], [-5.76, 6.43, 18.68], [-7.1, 8.77, 18.68], [-1.71, 4.09, 18.67], [-3.06, 6.42, 18.67], [-4.4, 8.76, 18.68], [1.0, 4.09, 18.67], [-0.36, 6.43, 18.65], [-1.71, 8.77, 18.67], [-4.38, 7.58, 11.83], [-3.04, 7.19, 12.13], [-2.71, 5.84, 12.21], [-1.37, 5.44, 12.38], [-2.04, 8.16, 12.17], [-0.7, 7.8, 12.35], [-1.02, 4.09, 12.23], [0.33, 3.71, 12.14], [-0.36, 6.43, 12.43], [0.98, 6.05, 12.24], [0.31, 8.76, 12.16], [-7.78, 6.05, 12.09], [0.67, 2.35, 11.87], [-4.73, 8.95, 11.81], [1.32, 4.69, 12.12], [2.66, 4.31, 11.85], [1.98, 7.03, 12.03], [-6.1, 4.3, 11.86], [-6.76, 7.02, 12.0], [-5.42, 6.62, 11.87], [3.03, 2.92, 11.81], [-2.38, 9.52, 11.9], [3.68, 5.27, 11.82], [-4.39, 2.54, 11.78], [-5.08, 5.26, 11.85], [-3.7, 4.87, 11.94], [5.39, 3.49, 11.85], [-9.46, 7.77, 11.92], [-3.37, 3.51, 11.86], [-2.02, 3.12, 11.91], [-1.69, 1.75, 11.85], [-7.08, 8.36, 11.94], [2.35, 4.88, 20.71], [1.0, 7.21, 20.71], [-9.79, 7.21, 20.72], [-4.4, 2.54, 20.72], [-5.75, 4.88, 20.72], [-7.09, 7.21, 20.71], [-1.7, 2.55, 20.72], [-3.05, 4.88, 20.72], [-4.4, 7.21, 20.71], [-5.74, 9.55, 20.72], [-0.35, 4.88, 20.71], [-1.7, 7.21, 20.71], [-3.04, 9.55, 20.72], [-0.34, 0.21, 1.19], [-1.69, 2.55, 1.17], [-3.04, 4.88, 1.17], [-4.39, 7.22, 1.17], [1.0, 2.55, 1.17], [-0.34, 4.88, 1.19], [-1.69, 7.22, 1.17], [3.7, 2.55, 1.18], [2.35, 4.88, 1.17], [1.0, 7.22, 1.17], [6.4, 2.55, 1.17], [5.05, 4.89, 1.17], [3.7, 7.22, 1.17], [7.75, 3.34, 3.31], [-3.03, 3.34, 3.32], [-4.38, 5.67, 3.32], [1.01, 1.0, 3.31], [-0.34, 3.34, 3.32], [-1.68, 5.67, 3.31], [-3.03, 8.01, 3.31], [2.36, 3.34, 3.32], [1.01, 5.67, 3.31], [-0.33, 8.01, 3.33], [5.06, 3.34, 3.31], [3.71, 5.67, 3.31], [2.36, 8.01, 3.3], [-7.07, 7.24, 5.45], [-1.68, 2.56, 5.45], [-3.02, 4.9, 5.45], [-4.37, 7.23, 5.43], [1.02, 2.56, 5.44], [-0.32, 4.9, 5.48], [-1.67, 7.23, 5.45], [3.72, 2.57, 5.45], [2.36, 4.89, 5.44], [1.02, 7.24, 5.44], [6.42, 2.56, 5.45], [5.07, 4.9, 5.45], [3.71, 7.23, 5.44], [-1.62, 0.99, 7.59], [-2.99, 3.36, 7.57], [-4.37, 5.69, 7.56], [-5.75, 7.98, 7.55], [-0.33, 3.37, 7.59], [-1.64, 5.68, 7.61], [-3.01, 8.02, 7.54], [2.37, 3.33, 7.56], [1.02, 5.67, 7.61], [-0.31, 8.01, 7.6], [5.08, 3.35, 7.56], [3.71, 5.68, 7.55], [2.39, 8.05, 7.56], [-1.68, 2.6, 9.66], [-3.04, 4.91, 9.63], [-4.37, 7.27, 9.58], [0.99, 2.53, 9.61], [-1.69, 7.28, 9.61], [3.76, 2.56, 9.64], [2.41, 4.82, 9.61], [1.1, 7.31, 9.63], [-0.3, 9.59, 9.63], [5.08, 4.93, 9.57], [-5.71, 4.89, 9.63], [-0.24, 5.04, 10.11]], "top_of_the_easiest_route_A": [[-4.4, 7.6, 15.32], [-3.39, 8.57, 15.37], [-2.72, 5.85, 15.49], [-1.71, 6.82, 15.56], [-2.05, 8.18, 15.49], [-1.03, 9.15, 15.47], [-1.03, 4.09, 15.49], [-0.02, 5.06, 15.56], [-0.36, 6.43, 15.62], [0.66, 7.4, 15.56], [0.32, 8.76, 15.49], [-8.11, 7.4, 15.37], [0.65, 2.34, 15.32], [1.66, 3.31, 15.37], [1.33, 4.67, 15.49], [2.34, 5.65, 15.47], [2.0, 7.01, 15.49], [-6.42, 5.65, 15.37], [-6.76, 7.01, 15.32], [-5.75, 7.98, 15.28], [3.01, 2.92, 15.36], [4.02, 3.9, 15.39], [3.69, 5.26, 15.4], [-4.74, 3.9, 15.39], [-5.08, 5.26, 15.36], [-4.07, 6.24, 15.37], [5.37, 3.51, 15.4], [-3.05, 2.14, 15.39], [-3.39, 3.51, 15.4], [-2.38, 4.48, 15.47], [-1.71, 1.75, 15.36], [-0.7, 2.73, 15.37], [3.69, 4.09, 18.67], [-7.1, 4.09, 18.67], [-8.45, 6.44, 18.67], [-3.05, 1.76, 18.67], [-4.41, 4.09, 18.67], [-5.76, 6.43, 18.68], [-7.1, 8.77, 18.68], [-1.71, 4.09, 18.67], [-3.06, 6.42, 18.67], [-4.4, 8.76, 18.68], [1.0, 4.09, 18.67], [-0.36, 6.43, 18.65], [-1.71, 8.77, 18.67], [-4.4, 7.6, 12.1], [-3.07, 7.2, 12.24], [-2.72, 5.84, 12.24], [-1.37, 5.45, 12.43], [-2.05, 8.16, 12.19], [-0.71, 7.78, 12.32], [-1.03, 4.1, 12.31], [0.32, 3.72, 12.28], [-0.36, 6.43, 12.5], [0.99, 6.05, 12.42], [0.3, 8.74, 12.09], [-7.79, 6.03, 12.06], [0.65, 2.37, 11.98], [-4.74, 8.95, 12.02], [1.32, 4.69, 12.29], [2.64, 4.3, 11.95], [1.98, 7.02, 12.17], [-6.11, 4.3, 11.93], [-6.78, 7.01, 11.85], [-5.41, 6.64, 11.95], [3.01, 2.92, 11.94], [-2.4, 9.51, 11.93], [3.67, 5.26, 11.87], [-4.41, 2.53, 11.79], [-5.08, 5.26, 11.87], [-3.71, 4.88, 11.95], [5.37, 3.48, 11.84], [-9.46, 7.77, 11.9], [-3.38, 3.51, 11.9], [-2.04, 3.12, 12.1], [-1.7, 1.76, 11.99], [-7.1, 8.39, 11.93], [2.33, 4.87, 20.71], [0.98, 7.2, 20.71], [-9.81, 7.21, 20.71], [-4.41, 2.53, 20.72], [-5.76, 4.86, 20.72], [-7.11, 7.2, 20.72], [-1.72, 2.53, 20.71], [-3.06, 4.87, 20.72], [-4.41, 7.2, 20.71], [-5.76, 9.54, 20.72], [-0.37, 4.87, 20.71], [-1.71, 7.2, 20.71], [-3.06, 9.54, 20.71], [-0.38, 0.19, 1.18], [-1.73, 2.53, 1.17], [-3.08, 4.87, 1.16], [-4.42, 7.2, 1.18], [0.97, 2.53, 1.16], [-0.38, 4.87, 1.17], [-1.72, 7.2, 1.17], [3.67, 2.53, 1.16], [2.32, 4.86, 1.16], [0.97, 7.2, 1.17], [6.37, 2.53, 1.17], [5.02, 4.86, 1.16], [3.67, 7.2, 1.16], [7.7, 3.3, 3.3], [-3.08, 3.3, 3.3], [-4.43, 5.64, 3.31], [0.96, 0.97, 3.3], [-0.4, 3.31, 3.3], [-1.74, 5.64, 3.32], [-3.08, 7.98, 3.3], [2.32, 3.3, 3.3], [0.96, 5.64, 3.3], [-0.39, 7.97, 3.31], [5.01, 3.3, 3.3], [3.66, 5.64, 3.3], [2.32, 7.97, 3.31], [-7.13, 7.19, 5.43], [-1.75, 2.52, 5.45], [-3.1, 4.87, 5.43], [-4.44, 7.19, 5.44], [0.95, 2.54, 5.38], [-0.41, 4.87, 5.43], [-1.75, 7.19, 5.45], [3.65, 2.51, 5.44], [2.3, 4.85, 5.43], [0.97, 7.2, 5.44], [6.34, 2.52, 5.44], [5.0, 4.84, 5.43], [3.65, 7.18, 5.45], [-1.73, 0.93, 7.56], [-3.12, 3.3, 7.55], [-4.5, 5.66, 7.6], [-5.8, 7.96, 7.49], [-0.41, 3.28, 7.55], [-1.77, 5.63, 7.59], [-3.13, 7.92, 7.57], [2.29, 3.26, 7.55], [0.95, 5.62, 7.55], [-0.39, 7.97, 7.59], [5.0, 3.26, 7.56], [3.62, 5.58, 7.54], [2.32, 7.99, 7.6], [-5.83, 6.98, 9.74], [-3.15, 4.88, 9.65], [0.92, 2.49, 9.63], [-0.4, 4.89, 9.58], [-1.74, 7.18, 9.61], [3.67, 2.47, 9.63], [2.25, 4.74, 9.61], [0.95, 7.16, 9.59], [-0.41, 9.51, 9.66], [4.97, 4.79, 9.58], [-5.85, 4.61, 9.7], [-1.76, 2.52, 9.68]]}, "notes_on_the_results": {"doubts": ["For Ta on a site, at the interface: in RPBE+D4, the program warns that its dispersion energy in the cell without the defect may not compare with other structures'.", "For Ta on a site, at the interface: in RPBE+D4, the program warns that its dispersion energy at its lowest form may not compare with other structures'.", "For Ta in place of Ru, with one Ru vacancy, at the interface: in RPBE+D4, the program warns that its dispersion energy in the cell without the defect may not compare with other structures'.", "For Ta in place of Ru, with one Ru vacancy, at the interface: in RPBE+D4, the program warns that its dispersion energy at its lowest form may not compare with other structures'.", "For Ta in place of Ru, with one Ru vacancy, at the interface: in RPBE+D4, the program warns that its dispersion energy at its highest point along [2-1-10] may not compare with other structures'.", "For Ta in place of Ru, with one Ru vacancy, at the interface: in RPBE+D4, the program warns that its dispersion energy at its highest point along [01-10] may not compare with other structures'."]}, "run_times": ["r²SCAN+rVV10 stresses of the perfect crystal, for its lattice, in our DFT code (2 atoms): 25 s on 16 vCPUs (AMD EPYC).", "search for forms and paths on the learned potential PET-MAD, 21 runs (95 to 155 atoms): 2 to 3,587 s each on 8 vCPUs (AMD EPYC, Intel Xeon).", "search for forms and paths on the learned potential PET-MAD, 3 runs (154 to 156 atoms): 2 to 5,375 s each on 16 vCPUs (AMD EPYC, Intel Xeon).", "force constants on the learned potential PET-MAD, from which DFT's optimiser starts, 20 runs (154 to 155 atoms): 43 to 359 s each on 8 vCPUs (AMD EPYC, Intel Xeon).", "r²SCAN+rVV10 relaxations of forms, paths and saddles in our DFT code, 22 runs (154 to 155 atoms): 19 to 282 s each on one H100.", "r²SCAN+rVV10 single point, with a search for lower electronic states, in our DFT code, 17 runs (154 to 155 atoms): 61 to 92 s each on one H100.", "rev-vdW-DF2 stresses of the perfect crystal, for its lattice, in our DFT code (2 atoms): 16 s on 16 vCPUs (AMD EPYC).", "rev-vdW-DF2 single point, with a search for lower electronic states, in our DFT code, 11 runs (154 to 155 atoms): 24 to 50 s each on one H100.", "RPBE+D4 stresses of the perfect crystal, for its lattice, in our DFT code (2 atoms): 14 s on 16 vCPUs (AMD EPYC).", "RPBE+D4 single point, with a search for lower electronic states, in our DFT code, 10 runs (154 to 155 atoms): 24 to 46 s each on one H100.", "r²SCAN+rVV10 single point, with a search for lower electronic states, in our DFT code (155 atoms): 83 s on one H200.", "RPBE+D4 single point, with a search for lower electronic states, in our DFT code (155 atoms): 35 s on one H200.", "r²SCAN+rVV10 relaxations of forms, paths and saddles in our DFT code, 10 runs (95 to 96 atoms): 275 to 843 s each on 8 vCPUs (AMD EPYC 9755).", "r²SCAN+rVV10 single point, with a search for lower electronic states, in our DFT code, 9 runs (95 to 96 atoms): 656 to 1,172 s each on 8 vCPUs (AMD EPYC, AMD EPYC 9755).", "rev-vdW-DF2 single point, with a search for lower electronic states, in our DFT code, 5 runs (95 to 96 atoms): 323 to 676 s each on 8 vCPUs (AMD EPYC, AMD EPYC 9755).", "RPBE+D4 single point, with a search for lower electronic states, in our DFT code, 5 runs (95 to 96 atoms): 285 to 549 s each on 8 vCPUs (AMD EPYC, AMD EPYC 9755)."]}